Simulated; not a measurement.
{"about": "The threshold displacement energy is the least kinetic energy that one atom of a crystal has to be given for a defect to be left behind. It decides which ions and electrons damage the crystal in plasma etching, ion implantation and electron microscopy, and it depends strongly on the direction of the kick.", "case": "B, bonded to 3 N, in BN (hexagonal BN structure), kicked in one direction (random direction 6, along [−0.54 −0.46 1 0.4], 43° from pointing at a bonded neighbour)", "series": ["Displacing B, bonded to 3 N, in BN (hexagonal BN structure), as the kick's direction (indexed in hexagonal axes) changes", "Displacing an atom A, bonded to 3 X, in crystals AX of the hexagonal BN structure, with the kick's direction fixed (random direction 6, along [−0.54 −0.46 1 0.4], 43° from pointing at a bonded neighbour), as the crystal changes"], "method": "Born–Oppenheimer molecular dynamics in r²SCAN, in VASP (plane waves to 400 eV, the PAW files B_GW, N_GW_new, the Γ point alone, no spin, and Gaussian smearing of 0.1 eV), in a cell of 192 atoms at the lattice constants of r²SCAN+rVV10. One atom of the relaxed crystal is given the kick, and our own velocity Verlet integrator moves the atoms on VASP's forces. Friction on the half of the atoms that lie farthest from the kick stands in for the rest of the crystal. A trajectory ends once every atom is back on a site of its own element, though not necessarily its first one, or once the damage has stopped changing. What is left is then relaxed, and counts as damage if an atom is still out of place and the cell lies over 0.5 eV above the perfect one. The kick is raised in strides of 20%, or more while no atom gets far, and the first stride that leaves damage is halved. Where an atom first went over 1.8 bonds and came back, at under two thirds of the threshold, the kicks 9.5% on either side are tried too. This is the bulk crystal, in which the next layer stops an atom that would leave a monolayer.", "limits": "The nuclei are classical and start at rest, with no thermal or zero-point motion, which would blur the threshold. The electrons stay in their lowest state without spin, so excited states and doping play no part. The cell as a whole is neutral, though a vacancy and an interstitial in it can take opposite charges. Damage counts as lasting if it's still there at the end, however small the barrier to its healing, so much of it may not survive at room temperature. A stronger kick doesn't always leave more damage, and a narrow window of damage can be missed between the kicks that were tried, or below them.", "tests_of_the_method": "The cell's size, the friction and the rules for ending a trajectory were tested without DFT, on 180 thresholds in eight classical models of Si, diamond, SiC, GaN, CdTe, quartz and MgO, against longer runs in cells of about 4,000 atoms with no friction, and with the damage relaxed in both. Of the thresholds for any damage, 60% were the same and 86% within 20%, but 8% differed by over a factor of 1.5, and those for a vacancy and an interstitial did about as well. In the same models a search in steps of 9.5% found a lower window of damage in a tenth of the cases, a median 30% lower. The PAW files' errors at short range are from two free atoms' energy in r²SCAN, in VASP at 400 eV, less that with all electrons, in PySCF. Of 24 relaxed vacancy–interstitial pairs that were drawn at random (in Al2O3, AlN, GaAs, Ge, MgO, Si3N4, SiC, SiGe, SiO2), and run for 0.5 ps at about 250 K, 24 lasted. ", "lab_check": "In crystals of this sort these thresholds haven't been checked against measurements. In oxides, the same method's least thresholds for O came out 60% and 72% under two measured ones.", "crystal_in_r²SCAN": {"name": "BN (hexagonal BN structure)", "axes_in_which_directions_are_indexed_Å": {"a": [2.498, 0.0, 0.0], "b": [-1.249, 2.164, 0.0], "c": [0.0, 0.0, 6.498]}, "volume_per_atom_Å³": 8.78, "masses_Da": {"B": 10.81, "N": 14.01}, "shortest_distance_between_the_supercell's_images_Å": 13.0, "the_struck_atom's_bonds_Å": {"N": [1.44, 1.44, 1.44]}, "note": "The cell, and so its axes and volume, are r²SCAN+rVV10's.", "the_struck_atom's_Bader_charge": 2.22, "mean_Bader_charges": {"B": 2.21, "N": -2.22}}, "direction": {"name": "random direction 6, along [−0.54 −0.46 1 0.4], 43° from pointing at a bonded neighbour", "unit_vector": [-0.44, -0.693, 0.57], "atoms_near_its_line": [{"element": "N", "ahead_Å": 1.05, "aside_Å": 0.99}, {"element": "B", "ahead_Å": 2.05, "aside_Å": 1.43}, {"element": "N", "ahead_Å": 3.9, "aside_Å": 1.25}, {"element": "B", "ahead_Å": 4.95, "aside_Å": 0.76}]}, "threshold_displacement_energy_in_r²SCAN": {"for_any_lasting_damage": {"eV": 31.1, "between_eV": [29.7, 32.6]}, "for_a_vacancy_and_an_interstitial": {"eV": 31.1, "between_eV": [29.7, 32.6]}, "about": "Each is the middle of the two kicks that it lies between. The second needs an empty site: one that is left over when as many sites as possible are each given an atom of their own, within 0.8 of their shortest bond, or 0.65 for an atom of another element that has a nearer site. The second is usually sought up to three times the first, or 153 eV. The first also counts switched bonds and swapped atoms, if they cost over 0.5 eV. Either counts damage among any of the crystal's elements, and not only the struck one."}, "kicks_tried_in_r²SCAN": [{"kick_eV": 11.9, "outcome": "no damage: the crystal healed", "farthest_move_of_the_struck_atom_Å": 1.26, "most_kinetic_energy_of_another_atom_eV": 1.5, "fs": 103, "steps": 61, "drift_in_energy_as_percent_of_the_kick": 0.9}, {"kick_eV": 14.3, "outcome": "no damage: the crystal healed", "farthest_move_of_the_struck_atom_Å": 1.49, "most_kinetic_energy_of_another_atom_eV": 1.5, "fs": 107, "steps": 67, "drift_in_energy_as_percent_of_the_kick": 0.9}, {"kick_eV": 17.2, "outcome": "no damage: the crystal healed", "farthest_move_of_the_struck_atom_Å": 1.84, "most_kinetic_energy_of_another_atom_eV": 1.6, "fs": 114, "steps": 73, "drift_in_energy_as_percent_of_the_kick": 1.7}, {"kick_eV": 20.6, "outcome": "no damage: the crystal healed", "farthest_move_of_the_struck_atom_Å": 2.39, "most_kinetic_energy_of_another_atom_eV": 2.1, "fs": 112, "steps": 74, "drift_in_energy_as_percent_of_the_kick": 0.0}, {"kick_eV": 24.8, "outcome": "no damage: the crystal healed", "farthest_move_of_the_struck_atom_Å": 3.17, "most_kinetic_energy_of_another_atom_eV": 2.5, "fs": 117, "steps": 85, "drift_in_energy_as_percent_of_the_kick": 0.3}, {"kick_eV": 29.7, "outcome": "no damage: the crystal healed", "farthest_move_of_the_struck_atom_Å": 3.87, "most_kinetic_energy_of_another_atom_eV": 2.2, "fs": 235, "steps": 142, "drift_in_energy_as_percent_of_the_kick": 0.1}, {"kick_eV": 32.6, "outcome": "damage (empty sites: 1 B and 1 N; atoms between sites or sharing one: 1 B and 1 N; atoms that are shifted, but keep their neighbours: 1 N)", "farthest_move_of_the_struck_atom_Å": 4.82, "most_kinetic_energy_of_another_atom_eV": 3.0, "stored_energy_eV": 14.42, "fs": 474, "steps": 194, "drift_in_energy_as_percent_of_the_kick": -1.1}, {"kick_eV": 35.7, "outcome": "damage (empty sites: 1 B; atoms between sites or sharing one: 1 B)", "farthest_move_of_the_struck_atom_Å": 5.76, "most_kinetic_energy_of_another_atom_eV": 3.6, "stored_energy_eV": 15.4, "fs": 300, "steps": 152, "drift_in_energy_as_percent_of_the_kick": -0.7}], "course_of_the_weakest_damaging_kick_in_r²SCAN": {"kick_eV": 32.6, "columns": ["fs", "the struck atom's distance from its site, Å", "its kinetic energy, eV", "the cell's potential energy, eV"], "rows": [[2.33, 0.55, 26.98, 5.47], [3.29, 0.75, 23.71, 8.21], [4.83, 1.05, 21.18, 9.39], [7.09, 1.46, 18.49, 11.71], [10.13, 1.97, 15.09, 15.64], [15.65, 2.81, 11.47, 19.45], [23.41, 3.54, 2.11, 23.07], [34.01, 3.78, 1.65, 24.89], [50.78, 4.16, 0.7, 26.34], [75.96, 4.57, 0.14, 23.92], [113.91, 4.57, 0.1, 23.03], [172.0, 4.44, 0.31, 21.24], [258.31, 4.61, 0.1, 19.27], [384.69, 4.13, 0.11, 16.96]], "highest_potential_energy": {"eV": 26.41, "as_percent_of_the_kick": 81, "fs": 53.3, "the_struck_atom's_distance_from_its_site_Å": 4.2}, "most_kinetic_energy_of_another_atom": {"element": "B", "eV": 3.03, "fs": 24.7}, "closest_approaches_Å": {"B–B": 1.27, "B–N": 1.1, "N–N": 2.18}, "error_of_the_PAW_files_for_two_free_atoms_that_close_as_percent_of_the_kick": {"B–B": -0.1, "B–N": -0.2}}, "what_it_leaves_in_r²SCAN": {"kick_eV": 32.6, "the_struck_atom_ends": "between sites, 4.0 Å from its start", "empty_sites": [{"element": "B", "from_the_struck_atom's_site_Å": 0.0}, {"element": "N", "from_the_struck_atom's_site_Å": 1.44}], "atoms_out_of_place": 3, "those_atoms": [{"atom": "the struck B (number 0)", "moved_Å": 4.04, "nearest_site": "B", "from_that_site_Å": 1.56, "from_the_nearest_empty_site_or_its_periodic_image_Å": 2.74, "neighbours_Å": [["N", 1.46], ["N", 1.6], ["B", 1.64], ["N", 1.71], ["B", 1.97]]}, {"atom": "another N (number 163)", "moved_Å": 1.28, "nearest_site": "N", "from_that_site_Å": 1.28, "from_the_nearest_empty_site_or_its_periodic_image_Å": 1.28, "neighbours_Å": [["B", 1.46], ["B", 1.46], ["B", 1.6]], "note": "It keeps the neighbours that it started with."}, {"atom": "another N (number 123)", "moved_Å": 1.0, "nearest_site": "N", "from_that_site_Å": 1.0, "from_the_nearest_empty_site_or_its_periodic_image_Å": 2.96, "neighbours_Å": [["B", 1.4], ["B", 1.45], ["B", 1.46]]}], "atoms_that_took_a_like_atom's_site": 0, "stored_energy_eV": 14.42, "stored_as_percent_of_the_kick": 44}, "energies_by_method": {"about": "Single points in VASP, without spin, on the r²SCAN structures from the kick of 32.6 eV, each less the perfect cell's energy in the same method. They show how far the methods agree on the energies behind the threshold, and aren't thresholds themselves.", "potential_energy_of_its_highest_frame": {"r²SCAN": {"eV": 26.41}, "PBEsol": {"eV": 25.23, "percent_over_r²SCAN": -4.5}, "RPBE": {"eV": 25.3, "percent_over_r²SCAN": -4.2}, "HSE06": {"eV": 27.63, "percent_over_r²SCAN": 4.6}, "with_other_settings": {"r²SCAN on four k-points": {"eV": 26.43, "percent_over_r²SCAN": 0.1}, "r²SCAN at 900 eV, with the PAW files B_h_GW, N_h_GW": {"eV": 26.55, "percent_over_r²SCAN": 0.5}}, "the_methods_agree_on_its_sign": true}, "energy_stored_in_the_relaxed_damage": {"r²SCAN": {"eV": 14.42}, "PBEsol": {"eV": 13.54, "percent_over_r²SCAN": -6.1}, "RPBE": {"eV": 13.59, "percent_over_r²SCAN": -5.8}, "HSE06": {"eV": 15.19, "percent_over_r²SCAN": 5.4}, "with_other_settings": {"r²SCAN on four k-points": {"eV": 14.44, "percent_over_r²SCAN": 0.1}, "r²SCAN at 900 eV, with the PAW files B_h_GW, N_h_GW": {"eV": 14.51, "percent_over_r²SCAN": 0.6}}, "the_methods_agree_on_its_sign": true}, "spin": "In r²SCAN, from parallel moments on the atoms around the damage, spin lowers its energy by 0.22 eV (2%), with a net moment of 1.5 μB."}, "projectiles_from_r²SCAN's_threshold_for_any_damage": {"about": "The least energy with which each could hand a free atom of this element 31.1 eV, in one head-on collision. These aren't a real ion's thresholds: it loses energy on its way in and pushes on several atoms at once, but in a compound can hand on more by way of another element's atom.", "ions_eV": {"H": 99.7, "He": 39.4, "B": 31.1, "F": 33.6, "Ar": 46.4, "As": 70.6, "Xe": 111.0}, "electron_keV": 135.0}, "doubts": ["Some of these results are doubtful; see the notes after them."], "structures": {"about": "Lengths are in Å, positions are Cartesian, and atoms are counted from 0.", "primitive_cell": {"symbols": ["B", "B", "N", "N"], "cell": [[2.4985, 0.0, 0.0], [-1.2492, 2.1637, 0.0], [0.0, 0.0, 6.4979]], "positions": [[0.0, 1.4425, 1.6245], [1.2492, 0.7212, 4.8734], [0.0, 1.4425, 4.8734], [1.2492, 0.7212, 1.6245]]}, "struck_atom_of_the_primitive_cell": 0, "supercell_in_primitive_vectors": [[0, 0, 2], [5, 4, 1], [-1, 4, 1]], "struck_atom_of_the_supercell": {"number": 0, "starts_at": [0.0, 1.442, 1.624]}, "supercell_after_the_kick_of_32.6_eV": {"symbols": ["B", "B", "N", "N", "B", "B", "N", "N", "B", "B", "N", "N", "B", "B", "N", "N", "B", "B", "N", "N", "B", "B", "N", "N", "B", "B", "N", "N", "B", "B", "N", "N", "B", "B", "N", "N", "B", "B", "N", "N", "B", "B", "N", "N", "B", "B", "N", "N", "B", "B", "N", "N", "B", "B", "N", "N", "B", "B", "N", "N", "B", "B", "N", "N", "B", "B", "N", "N", "B", "B", "N", "N", "B", "B", "N", "N", "B", "B", "N", "N", "B", "B", "N", "N", "B", "B", "N", "N", "B", "B", "N", "N", "B", "B", "N", "N", "B", "B", "N", "N", "B", "B", "N", "N", "B", "B", "N", "N", "B", "B", "N", "N", "B", "B", "N", "N", "B", "B", "N", "N", "B", "B", "N", "N", "B", "B", "N", "N", "B", "B", "N", "N", "B", "B", "N", "N", "B", "B", "N", "N", "B", "B", "N", "N", "B", "B", "N", "N", "B", "B", "N", "N", "B", "B", "N", "N", "B", "B", "N", "N", "B", "B", "N", "N", "B", "B", "N", "N", "B", "B", "N", "N", "B", "B", "N", "N", "B", "B", "N", "N", "B", "B", "N", "N", "B", "B", "N", "N", "B", "B", "N", "N"], "cell": [[0.0, 0.0, 12.9958], [7.4954, 8.6549, 6.4979], [-7.4954, 8.6549, 6.4979]], "positions": [[-3.13, -0.66, 3.06], [1.26, 0.73, 4.96], [0.01, 1.45, 5.02], [1.13, 0.73, 1.65], [-0.13, 1.39, 8.2], [1.25, 0.73, 11.41], [0.0, 1.45, 11.39], [1.12, 0.67, 8.19], [-1.4, 3.56, 8.15], [0.01, 2.89, 11.4], [-1.24, 3.61, 11.37], [-0.15, 2.84, 8.16], [-1.35, 3.44, 14.68], [0.01, 2.89, 17.94], [-1.24, 3.61, 17.95], [-0.07, 2.83, 14.67], [-2.66, 5.73, 8.09], [-1.24, 5.05, 11.34], [-2.49, 5.77, 11.33], [-1.41, 5.0, 8.1], [-2.61, 5.67, 14.63], [-1.25, 5.05, 17.87], [-2.5, 5.78, 17.86], [-1.37, 4.94, 14.64], [-3.92, 7.91, 8.09], [-2.49, 7.22, 11.32], [-3.74, 7.94, 11.36], [-2.67, 7.17, 8.07], [-3.87, 7.86, 14.63], [-2.5, 7.22, 17.84], [-3.75, 7.94, 17.85], [-2.62, 7.13, 14.62], [-5.16, 10.09, 8.15], [-3.74, 9.38, 11.35], [-4.99, 10.1, 11.39], [-3.9, 9.34, 8.12], [-5.13, 10.03, 14.63], [-3.75, 9.38, 17.87], [-4.99, 10.11, 17.89], [-3.88, 9.31, 14.61], [1.1, 3.55, 8.11], [2.5, 2.89, 11.42], [1.26, 3.62, 11.4], [2.35, 2.82, 8.1], [1.13, 3.53, 14.66], [2.5, 2.89, 17.88], [1.25, 3.61, 17.89], [2.4, 2.86, 14.66], [-0.16, 5.72, 8.04], [1.26, 5.05, 11.37], [0.01, 5.78, 11.32], [1.09, 5.0, 8.07], [-0.13, 5.69, 14.62], [1.25, 5.05, 17.85], [0.0, 5.77, 17.83], [1.13, 5.0, 14.64], [-1.43, 7.89, 8.02], [0.01, 7.21, 11.29], [-1.23, 7.94, 11.3], [-0.19, 7.16, 7.96], [-1.38, 7.86, 14.58], [0.0, 7.22, 17.8], [-1.25, 7.94, 17.8], [-0.13, 7.14, 14.59], [-2.66, 10.06, 8.11], [-1.24, 9.38, 11.3], [-2.49, 10.1, 11.32], [-1.42, 9.34, 8.04], [-2.63, 10.03, 14.57], [-1.25, 9.38, 17.81], [-2.5, 10.1, 17.86], [-1.38, 9.31, 14.55], [-3.9, 12.19, 14.6], [-2.49, 11.54, 17.92], [-3.74, 12.27, 17.95], [-2.64, 11.47, 14.55], [-3.87, 12.23, 21.16], [-2.49, 11.54, 24.34], [-3.74, 12.26, 24.36], [-2.63, 11.51, 21.14], [2.34, 5.72, 8.1], [3.76, 5.05, 11.5], [2.52, 5.78, 11.38], [3.59, 4.98, 8.19], [2.37, 5.72, 14.65], [3.75, 5.05, 17.87], [2.5, 5.77, 17.85], [3.63, 5.02, 14.67], [1.03, 7.89, 7.88], [2.51, 7.21, 11.27], [1.28, 7.94, 11.26], [2.27, 7.16, 7.99], [1.11, 7.87, 14.59], [2.5, 7.22, 17.83], [1.25, 7.94, 17.79], [2.37, 7.16, 14.62], [-0.18, 10.06, 7.98], [1.27, 9.38, 11.3], [0.02, 10.1, 11.29], [1.05, 9.34, 7.84], [-0.13, 10.03, 14.53], [1.25, 9.38, 17.78], [0.0, 10.1, 17.78], [1.12, 9.31, 14.56], [-1.38, 12.18, 14.51], [0.01, 11.54, 17.84], [-1.24, 12.26, 17.94], [-0.13, 11.47, 14.5], [-1.39, 12.23, 21.14], [0.01, 11.55, 24.33], [-1.24, 12.26, 24.34], [-0.15, 11.5, 21.06], [-2.62, 14.24, 14.91], [-1.23, 13.7, 18.06], [-2.49, 14.42, 18.17], [-1.38, 13.61, 14.55], [-2.63, 14.39, 21.19], [-1.25, 13.71, 24.38], [-2.5, 14.43, 24.39], [-1.38, 13.67, 21.2], [3.27, 8.1, 8.34], [5.06, 7.19, 11.61], [3.83, 7.95, 11.18], [5.06, 6.82, 9.03], [3.61, 7.89, 14.66], [5.0, 7.22, 17.89], [3.75, 7.94, 17.85], [4.87, 7.18, 14.69], [2.28, 10.1, 7.78], [3.78, 9.43, 11.45], [2.52, 10.1, 11.38], [3.51, 9.38, 7.77], [2.36, 10.05, 14.59], [3.75, 9.38, 17.85], [2.5, 10.1, 17.79], [3.61, 9.33, 14.63], [1.1, 12.22, 14.53], [2.5, 11.54, 17.81], [1.25, 12.27, 17.84], [2.35, 11.5, 14.58], [1.1, 12.23, 21.05], [2.51, 11.55, 24.4], [1.26, 12.27, 24.35], [2.34, 11.52, 20.94], [-0.15, 14.38, 14.58], [1.26, 13.71, 17.91], [0.01, 14.42, 18.03], [1.1, 13.67, 14.54], [-0.13, 14.39, 21.2], [1.25, 13.71, 24.37], [0.0, 14.43, 24.39], [1.11, 13.66, 21.15], [-1.39, 16.41, 15.17], [0.03, 15.87, 18.09], [-1.22, 16.59, 18.18], [-0.17, 15.85, 14.67], [-1.38, 16.55, 21.22], [0.0, 15.88, 24.41], [-1.25, 16.59, 24.42], [-0.13, 15.83, 21.23], [4.74, 9.98, 8.31], [6.26, 9.39, 11.56], [5.0, 10.12, 11.63], [5.51, 9.01, 9.1], [4.86, 10.06, 14.67], [6.25, 9.38, 17.9], [5.0, 10.1, 17.88], [6.11, 9.34, 14.72], [3.6, 12.23, 14.62], [5.0, 11.54, 17.86], [3.75, 12.27, 17.84], [4.85, 11.5, 14.66], [3.62, 12.18, 21.05], [5.01, 11.56, 24.51], [3.75, 12.27, 24.44], [4.86, 11.41, 21.17], [2.33, 14.41, 14.57], [3.76, 13.71, 17.85], [2.51, 14.43, 17.88], [3.58, 13.67, 14.6], [2.38, 14.36, 21.14], [3.75, 13.71, 24.39], [2.5, 14.43, 24.37], [3.63, 13.62, 21.11], [1.05, 16.63, 14.62], [2.51, 15.87, 17.91], [1.26, 16.59, 17.99], [2.32, 15.86, 14.58], [1.12, 16.53, 21.2], [2.5, 15.88, 24.37], [1.25, 16.6, 24.4], [2.37, 15.8, 21.17]]}}, "notes_on_the_results": {"doubts": ["At 32.6 eV one of the 2 sites that count as empty has its own atom only 0.88 bonds away, so there may be one vacancy fewer."]}, "run_times": ["r²SCAN+rVV10 relaxation of the crystal's own cell in VASP (4 atoms): 203 s on 16 vCPUs (Intel Xeon).", "r²SCAN relaxation in VASP (192 atoms): 272 s on 32 vCPUs (Intel Xeon).", "a leg of a r²SCAN trajectory in VASP, 12 runs (192 atoms): 540 to 4,000 s each on 32 vCPUs (AMD EPYC, Intel Xeon).", "r²SCAN relaxation after a trajectory, in VASP, 2 runs (192 atoms): 717 to 884 s each on 32 vCPUs (AMD EPYC, Intel Xeon).", "single points in VASP (r²SCAN, PBEsol, RPBE), 3 runs (192 atoms): 157 to 842 s each on 32 vCPUs (AMD EPYC).", "single point in VASP (r²SCAN), 7 runs (192 atoms): 199 to 1,913 s each on 32 vCPUs (AMD EPYC, Intel Xeon).", "single points in VASP (r²SCAN, HSE06), 3 runs (192 atoms): 625 to 1,551 s each on 32 vCPUs (AMD EPYC).", "r²SCAN single point in VASP, with Bader's charges by critic2 (192 atoms): 228 s on 32 vCPUs (AMD EPYC)."]}